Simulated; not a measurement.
{"formula": "Mn2Pt5Cu", "space_group": "I4/mmm", "property": "electric field gradients and quadrupole couplings", "method": {"name": "r²SCAN", "program": "dft", "known_error": "These runs use the DFT code's usual PAW data, as the ground state did."}, "notes": ["The gradients are for atoms at rest. Vzz is the tensor's principal value of largest size. A coupling is the size of eQVzz/h, for the isotope's tabulated quadrupole moment Q (Stone, IAEA, INDC(NDS)-0833, 2021). A site's number counts its element's sites in the structure's order.", "Spin–orbit coupling is left out, which can move the gradients at and beside Pt. In our tests it moved some heavy elements' by next to nothing, and Bi's in Bi₂Se₃ by over half.", "The gradients are those of the magnetic state, whose order, uneven filling of the orbitals or slight distortion can give a site a gradient or an asymmetry that the structure's symmetry forbids. Where it makes a site's atoms differ, the largest is given. An NQR line leaves out the hyperfine field of that order, which would split it.", "The remaining notes are on the crystal's structure and ground state.", "r²SCAN can give a metal moments that are too large, or that the real one lacks, and can choose the wrong order."], "caution": "Some of these results are doubtful; see the notes after them.", "values": {"sites": {"Mn": {"Vzz_1e21_V_per_m2": 1.89, "asymmetry": 0.13, "isotope": "55Mn", "quadrupole_coupling_size_MHz": 15.1, "highest_NQR_line_MHz": 4.51}, "Pt1": {"Vzz_1e21_V_per_m2": -5.81, "asymmetry": 0.0, "Vzz_axis": "along c"}, "Pt2": {"Vzz_1e21_V_per_m2": -4.63, "asymmetry": 0.8, "Vzz_axis": "at 34° to its shortest bond (to Pt)"}, "Cu": {"Vzz_1e21_V_per_m2": -1.75, "asymmetry": 0.0, "isotope": "63Cu", "quadrupole_coupling_size_MHz": 9.3, "highest_NQR_line_MHz": 4.65}}}, "structure": {"cell": {"a": 5.523, "c": 7.634}, "sites": [["Mn", "4c", 0, 0.5, 0], ["Pt", "2a", 0, 0, 0], ["Pt", "8f", 0.25, 0.25, 0.25], ["Cu", "2b", 0, 0, 0.5]], "relaxed_in": "r²SCAN", "starting_structure": "a guess, made by putting other elements into another crystal's structure, and relaxing or resizing it with learned potentials"}, "ground_state": {"method": "r²SCAN", "program": "dft", "energy_above_hull_meV_per_atom": 0, "magnetic_order": "ferromagnetic"}, "notes_on_the_results": {"notes": ["At Pt2, a coarser mesh of k-points changes the gradient by 6%.", "By Löwdin's projections in the DFT code, Pt1's d orbitals hold 8.98 electrons, and dxy + dx²−y² − (dxz + dyz)/2 − dz² is +0.05, with z along the axis of Vzz; Pt2's d orbitals hold 9.08 electrons, and dxy + dx²−y² − (dxz + dyz)/2 − dz² is +0.10, with z along the axis of Vzz. These counts move charge from anions to cations, so they compare only between sites with like neighbours, and to about 0.03 electron. A positive imbalance makes Vzz more positive, but uneven p orbitals, which aren't counted, often outweigh it.", "The gradient at Pt1 and Pt2 is what is left of large parts that cancel.", "At Mn and Cu, a coarser mesh of k-points may change the gradient by up to a quarter, or by 0.04 × 10²¹ V/m² where it is small.", "We haven't compared a gradient at Pt1 and Pt2 with measurement, so the known error doesn't cover it.", "Where the asymmetry is near 1, Vzz's sign and axis say little."]}, "run_times": {"this_property": ["r²SCAN single point with electric field gradients (8 atoms, 15×15×15 k-mesh, spin-polarised): 71 s on 16 vCPUs (Intel Xeon).", "r²SCAN single point with electric field gradients on a coarser k-mesh as a check (8 atoms, 1,536 k-points, spin-polarised): 60 s on 4 vCPUs (Intel Xeon).", "r²SCAN single point (8 atoms, 10×10×10 k-mesh, spin-polarised): 2.0 min on 4 vCPUs (AMD EPYC).", "Together these used 31 vCPU-minutes."]}}